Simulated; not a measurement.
{"formula": "MoO3", "space_group": "Pnma", "property": "spin–orbit splittings at the band edges", "method": {"name": "r²SCAN with spin–orbit coupling", "program": "dft", "known_error": "In our tests on 11 semiconductors with no atom heavier than tellurium, r²SCAN's split-off energies were typically 5% under the measured ones (in Carrier and Wei, arXiv:cond-mat/0403409), while its gaps are usually too narrow, and its spin splittings have had only one test against measurement (Sakano et al., arXiv:1205.3005)."}, "notes": ["The bands, and so the gap, were made self-consistent with spin–orbit coupling, with no atom moved.", "The crystal has an inversion, which with time reversal keeps every level twofold, so no band's spins are split.", "Coordinates of k are in the reciprocal axes of the conventional cell.", "The remaining notes are on the crystal's structure and ground state.", "A real form can lie above another if it is made at high pressure or temperature. DFT can also misrank two forms, as r²SCAN puts rutile above anatase, and hcp Co above bcc.", "The gap in r²SCAN+rVV10 is typically 20 to 30% too narrow, by our tests."], "caution": "The crystal's structure or ground state is in some doubt; see the notes after the results.", "values": {"r²SCAN_gap_without_the_coupling_eV": 2.32, "r²SCAN_gap_with_the_coupling_eV": 2.32, "valence_top_at": "zone-boundary point k = (0, 0.5, 0.5)", "conduction_bottom_at": "Γ", "valence_spin_splitting_meV": 0, "valence_spin_splitting_coefficient_α_eV_Å": 0, "conduction_spin_splitting_meV": 0, "conduction_spin_splitting_coefficient_α_eV_Å": 0}, "measured": ["The measured band gap is about 3.2 eV, an indirect gap, at an unstated temperature, taken here to be of the form with space group Pnma (quoted by Hanson et al., Advanced Functional Materials, 2017).", "A measured gap includes the effects of vibrations and of spin–orbit coupling, which usually narrow it, and an optical one is lower again by the exciton's binding. Where the gap is indirect, a value that isn't said to be direct or indirect may be the lowest direct gap.", "Measured: band gap 3.0 eV (orthorhombic layered).", "Measured: band gap 2.9 eV (direct).", "Measured: optical gap 3.05 eV (direct edge, optical spectra)."], "structure": {"cell": {"a": 13.766, "b": 3.677, "c": 3.907}, "sites": [["Mo", "4c", 0.105, 0.25, 0.0779], ["O", "4c", 0.0889, 0.25, 0.5205], ["O", "4c", 0.2256, 0.25, 0.0345], ["O", "4c", 0.4338, 0.25, 0.4999]], "relaxed_in": "r²SCAN+rVV10", "starting_structure": "a measured one from the Crystallography Open Database"}, "ground_state": {"method": "r²SCAN+rVV10", "program": "dft", "energy_above_hull_meV_per_atom": 24, "magnetic_order": "none"}, "notes_on_the_results": {"notes": ["Without the coupling, neither edge is a threefold level that lies clear of the other bands, so no split-off energy is given.", "The remaining notes are on the crystal's structure and ground state.", "The crystal lies 24 meV per atom above another structure of this formula, in space group P2_1/c."]}, "run_times": {"this_property": ["r²SCAN single point, 2 runs (16 atoms): 5 s (50 k-points) and 10 s (196 k-points) on 4 vCPUs (AMD EPYC).", "r²SCAN single point with band energies (16 atoms, 50 k-points, bands at 67 k-points): 10 s on 16 vCPUs (Intel Xeon).", "r²SCAN single point with band energies (16 atoms, 50 k-points, bands at 8 k-points): 6 s on 4 vCPUs (AMD EPYC).", "r²SCAN+SOC single point with band energies (16 atoms, 50 k-points, with a search for the band edges): 1.9 min on 16 vCPUs (AMD EPYC).", "Together these used 35 vCPU-minutes."]}}